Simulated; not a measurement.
{"formula": "Ti6CoAl2", "space_group": "P-62m", "property": "electric field gradients and quadrupole couplings", "method": {"name": "r²SCAN", "program": "dft", "known_error": "In our tests on 74 crystals, none a known magnet or with a U, 83 quadrupole couplings lay typically 10% from the measured ones, but small ones can be far off, and in four salts with nearly degenerate d orbitals Fe's Mössbauer splittings were mostly 1.6 to 3 times too large."}, "notes": ["The gradients are for atoms at rest. Vzz is the tensor's principal value of largest size. A coupling is the size of eQVzz/h, for the isotope's tabulated quadrupole moment Q (Stone, IAEA, INDC(NDS)-0833, 2021). A site's number counts its element's sites in the structure's order.", "The remaining notes are on the crystal's structure and ground state.", "r²SCAN puts the magnetic metals Cr, Fe and Co too low in energy beside many of their compounds, so one that has been made can seem unstable, most of all where that element is among its competing phases.", "r²SCAN can give a metal moments that are too large, or that the real one lacks, and can choose the wrong order."], "caution": "Some of these results are doubtful; see the notes after them.", "structure": {"cell": {"a": 7.42, "c": 3.045}, "sites": [["Ti", "3f", 0.3921, 0, 0], ["Ti", "3g", 0.7473, 0, 0.5], ["Co", "1a", 0, 0, 0], ["Al", "2d", "1/3", "2/3", 0.5]], "relaxed_in": "r²SCAN", "starting_structure": "a calculated one from the Alexandria database"}, "values": {"sites": {"Ti1": {"Vzz_1e21_V_per_m2": -4.89, "asymmetry": 0.63, "isotope": "49Ti", "quadrupole_coupling_size_MHz": 29.2, "highest_NQR_line_MHz": 6.0}, "Ti2": {"Vzz_1e21_V_per_m2": 0.56, "asymmetry": 0.7, "isotope": "49Ti", "quadrupole_coupling_size_MHz": 3.37, "highest_NQR_line_MHz": 0.685}, "Co": {"Vzz_1e21_V_per_m2": 10.5, "asymmetry": 0.05, "isotope": "59Co", "quadrupole_coupling_size_MHz": 106, "highest_NQR_line_MHz": 22.8}, "Al": {"Vzz_1e21_V_per_m2": 2.84, "asymmetry": 0.03, "Vzz_axis": "along c (towards a neighbouring Al)", "isotope": "27Al", "quadrupole_coupling_size_MHz": 10.1, "highest_NQR_line_MHz": 3.02}}}, "ground_state": {"method": "r²SCAN", "program": "dft", "energy_above_hull_meV_per_atom": 43, "magnetic_order": "ferrimagnetic"}, "notes_on_the_results": {"notes": ["By Löwdin's projections, Al's p orbital along the axis of Vzz holds 0.77 electrons, and the two across it 0.99 each on average. These counts move charge from anions to cations, so they compare only between sites with like neighbours, and to about 0.03 electron. In our tests such counts followed large changes of a gradient, but not always those of about 10%.", "At Ti1, Ti2 and Co, a coarser mesh of k-points may change the gradient by up to a quarter, or by 0.04 × 10²¹ V/m² where it is small.", "The gradients are those of the magnetic state, whose order, uneven filling of the orbitals or slight distortion can give a site a gradient or an asymmetry that the structure's symmetry forbids. Where it makes a site's atoms differ, the largest is given. Vzz runs from −4.89 to −4.62 at Ti1 and from +0.49 to +0.56 at Ti2. An NQR line leaves out the hyperfine field of that order, which would split it."]}, "run_times": {"this_property": ["r²SCAN single point with electric field gradients, 2 runs (18 atoms, spin-polarised): 4.4 min (300 k-points) and 13 min (768 k-points) on 16 vCPUs (Intel Xeon).", "r²SCAN single point (18 atoms, 300 k-points, spin-polarised): 4.0 min on 16 vCPUs (Intel Xeon).", "Together these used 5.8 vCPU-hours."]}}